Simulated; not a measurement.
{"material": "amorphous SiO₂/largely crystalline HfO₂ with an oxide layer of 50% Mg and 50% Y", "family": "dipole layers between amorphous silica and largely crystalline hafnia", "design": {"dopant": "Mg", "codopant": "Y", "share": 50}, "added_cations_1e14_per_cm2": {"Mg": 3.63, "Y": 3.63}, "method": "Learned potentials made this structure. NEP89 quenched the two films, and PET-MAD relaxed them, and then, with every mass set to 25 u, melted the middle of the stack at 5000 K, held it at 3200 K for 4.5 ps, cooled it to 1400 K in 9 ps and then to 100 K, and relaxed it. r²SCAN at 500 eV (PAW, Γ point, dipole correction) then relaxed it for up to 12 steps, towards 0.12 eV/Å. Atoms tagged 0 stayed where the potentials put them, and those tagged 2 moved as one body. The undoped stacks' and crystalline oxides' values were calculated beforehand in the DFT code, with the same PAW files. A threshold shift is the vacuum step of a blank, which is the same stack with a layer of HfO₂, less this stack's.", "check_against_measurements": "This method missed its check: for six elements, differences between mean shifts were 0.32 V off, where 0.25 was allowed and predicting no change gives 0.44. That supports a large change's direction, and not its size. The other quantities are unchecked. Measured with Y alone, in other stacks: −0.14 V for 0.1 nm of its oxide, and −0.22 V for 0.7 nm (Zheng et al., IEEE Transactions on Electron Devices, 2022).", "limits": "There is no silicon channel, gate metal or fixed charge, and the layer was put at the interface by hand. The potentials have no explicit long-range electrostatics. PET-MAD's energies favour large dipoles more than r²SCAN's do, so it probably exaggerates differences between layers. The slab's free faces can set its gap. The melt's height is fixed by an assumed volume for each oxide, which the added thickness mostly repeats.", "note": "This is one small glass. Its step scatters from glass to glass by 0.6 to 1.2 V, depending on the layer, so only the mean of many is a prediction. A state's shares are as the DFT code divides it among the atoms, and another division would give other shares.", "zero_of_the_shifts": "The blank only adds HfO₂ to HfO₂, which should shift nothing, yet its vacuum step lies 0.26 ± 0.05 V from that of the stack with no layer, for an unknown cause. So the zero of these shifts is unsure by about that much, and those from the blank were mostly more negative than the measured ones.", "threshold_shift_of_all_cells_V": {"mean": -0.422, "standard_error": 0.072, "cells": 128, "mean_from_the_stack_with_no_layer": -0.158}, "r2SCAN": {"vacuum_step_hafnia_less_silica_eV": -0.755, "slab_gap_eV": 4.313, "highest_filled_state_shares": {"O": 0.95, "Si": 0.0, "Hf": 0.05, "Y": 0.0, "Mg": 0.0}, "lowest_empty_state_shares": {"O": 0.61, "Si": 0.06, "Hf": 0.17, "Y": 0.11, "Mg": 0.05}, "threshold_shift_V": -0.668, "largest_force_left_eV_per_angstrom": 0.058, "dopants": {"Mg": {"effective_coordination_number": 4.12, "oxygen_bond_angstrom": 2.029, "share_of_its_oxygens_on_Si": 0.59, "share_of_its_oxygens_on_Hf": 0.47}, "Y": {"effective_coordination_number": 4.66, "oxygen_bond_angstrom": 2.236, "share_of_its_oxygens_on_Si": 0.68, "share_of_its_oxygens_on_Hf": 0.42}}, "Si_O_Si_bridges": 39, "oxygens_on_one_Si": 18, "O_O_bonds": 0}, "structure_from_the_learned_potentials": {"cell_angstrom": [10.5, 10.5, 29.0], "elements": "O O Si O O O O O O Si Si O Si Si Si O O O Si O O O Si O O O Si Si O O Si O O O Si O Si O O Si O O O O O Si O Si O Si Si O O Si Si Si O O O O O Si O O O O Si Si O O O O Hf Hf O Hf O O Hf O Hf O O Hf Hf O Hf O Hf O O O O O O Hf O O O O O Hf O Hf O O Hf Hf O O Hf O O O O O O O O O Hf O O O O Hf O O Hf Hf Hf O O Hf O Hf Hf O O O O O Hf O Y O Y O O Mg O Mg Y Y O O O O Mg O Mg O", "tags": "100001000111110101000100000111101001000111011101100111001001000100101010111212121111222121222211111122111121212122212122121122121111222222221122111111111111111111", "positions_angstrom": [[5.217, 4.113, 10.3], [2.27, 1.735, 8.513], [4.449, 5.534, 6.316], [8.019, 7.15, 5.323], [8.524, 3.012, 6.548], [1.043, 7.255, 10.849], [5.318, 6.712, 5.575], [0.569, 9.319, 8.763], [6.514, 10.289, 7.813], [2.833, 0.779, 9.668], [6.65, 8.792, 11.592], [6.059, 8.713, 10.04], [9.669, 3.307, 16.247], [1.905, 0.668, 12.499], [6.81, 8.898, 8.631], [4.125, 4.078, 15.052], [5.598, 1.404, 5.95], [8.355, 9.038, 9.221], [6.651, 0.181, 6.215], [6.735, 7.722, 7.521], [9.37, 0.597, 7.967], [3.522, 0.526, 12.67], [8.494, 4.187, 7.66], [1.124, 5.967, 8.439], [9.398, 8.479, 7.014], [2.342, 7.92, 7.292], [1.857, 1.486, 6.925], [9.512, 4.249, 10.214], [4.116, 1.566, 10.236], [1.806, 4.907, 14.036], [7.549, 1.698, 15.084], [7.057, 4.287, 8.36], [3.317, 3.442, 12.049], [2.818, 5.676, 6.222], [5.484, 4.293, 8.705], [6.853, 3.212, 19.564], [4.62, 2.615, 6.448], [8.17, 0.663, 5.778], [8.886, 5.684, 7.244], [5.617, 6.84, 13.725], [8.213, 8.753, 11.87], [6.494, 5.46, 13.821], [1.88, 10.378, 6.694], [6.015, 10.159, 12.229], [0.651, 4.478, 10.7], [0.558, 6.064, 9.953], [4.791, 5.529, 7.911], [3.246, 5.382, 14.626], [5.888, 7.566, 12.32], [1.972, 9.331, 7.927], [1.638, 6.504, 6.972], [8.556, 3.681, 11.312], [10.05, 3.247, 19.913], [4.457, 2.899, 11.108], [9.27, 1.555, 6.644], [6.573, 7.714, 5.901], [0.112, 7.621, 16.49], [0.367, 1.914, 6.366], [4.869, 4.063, 5.716], [7.495, 0.124, 14.959], [4.868, 2.918, 8.05], [9.285, 6.987, 6.362], [3.149, 9.836, 8.919], [5.6, 2.27, 12.125], [9.59, 3.572, 8.688], [6.321, 9.27, 5.428], [5.141, 0.82, 12.835], [9.541, 9.507, 8.27], [1.712, 0.652, 10.877], [3.066, 2.214, 6.128], [9.19, 2.0, 15.332], [0.346, 6.641, 5.97], [3.058, 1.327, 17.824], [8.408, 4.432, 19.541], [10.266, 0.48, 20.084], [3.12, 0.699, 22.14], [6.536, 0.501, 20.07], [8.37, 9.79, 21.661], [4.97, 9.624, 19.344], [6.618, 7.385, 23.674], [10.309, 1.802, 18.561], [4.69, 2.354, 18.375], [4.651, 7.778, 18.442], [6.689, 1.679, 18.343], [10.119, 5.946, 22.151], [3.116, 4.572, 23.625], [8.373, 3.282, 23.247], [5.283, 5.43, 17.596], [4.871, 8.533, 23.245], [10.013, 8.546, 19.598], [1.371, 7.062, 21.859], [4.868, 1.817, 21.854], [4.87, 7.064, 21.856], [3.118, 9.822, 23.608], [8.303, 5.747, 17.996], [8.198, 9.609, 19.427], [4.004, 10.129, 17.495], [5.11, 1.061, 14.42], [9.629, 4.707, 15.499], [1.967, 7.889, 18.764], [10.118, 7.384, 23.674], [3.12, 5.945, 22.151], [3.112, 0.148, 19.864], [1.274, 4.411, 19.578], [1.009, 10.037, 13.243], [10.114, 5.779, 20.005], [6.619, 5.949, 22.148], [0.514, 6.158, 15.263], [10.124, 2.132, 23.668], [0.574, 2.634, 16.657], [8.37, 8.536, 23.246], [2.707, 1.374, 15.84], [8.375, 4.541, 21.668], [1.374, 1.816, 21.849], [1.365, 9.788, 21.661], [1.835, 2.61, 18.956], [6.622, 9.828, 23.617], [6.585, 8.41, 19.923], [4.875, 9.789, 21.662], [10.124, 4.574, 23.625], [1.289, 9.591, 19.542], [3.12, 2.129, 23.674], [6.674, 5.705, 20.036], [8.867, 3.264, 17.664], [4.865, 4.538, 21.668], [4.869, 3.281, 23.249], [8.182, 8.162, 17.957], [6.62, 4.575, 23.619], [3.141, 6.486, 17.972], [6.581, 6.93, 18.489], [9.962, 7.046, 18.252], [3.189, 5.297, 19.659], [8.368, 7.065, 21.857], [10.122, 0.697, 22.141], [6.62, 2.135, 23.67], [1.37, 8.532, 23.245], [6.62, 0.699, 22.142], [3.122, 7.382, 23.677], [10.119, 9.826, 23.616], [8.371, 1.816, 21.854], [4.049, 6.342, 13.628], [10.377, 7.018, 13.718], [1.372, 3.281, 23.247], [1.37, 4.537, 21.666], [6.176, 4.374, 15.756], [7.199, 2.96, 14.16], [10.275, 8.394, 12.19], [1.112, 5.488, 17.885], [6.68, 2.245, 16.4], [5.059, 4.2, 19.564], [2.725, 6.274, 15.919], [1.507, 3.859, 12.401], [5.656, 9.798, 15.816], [0.746, 0.765, 15.374], [5.772, 7.766, 15.044], [1.476, 2.011, 13.357], [8.581, 0.767, 18.23], [1.071, 0.234, 17.792], [3.458, 2.34, 14.345], [6.386, 10.102, 17.876], [7.113, 3.922, 12.544], [9.411, 5.89, 9.945]]}, "structure_after_r2SCAN": {"cell_angstrom": [10.5, 10.5, 29.0], "elements": "O O Si O O O O O O Si Si O Si Si Si O O O Si O O O Si O O O Si Si O O Si O O O Si O Si O O Si O O O O O Si O Si O Si Si O O Si Si Si O O O O O Si O O O O Si Si O O O O Hf Hf O Hf O O Hf O Hf O O Hf Hf O Hf O Hf O O O O O O Hf O O O O O Hf O Hf O O Hf Hf O O Hf O O O O O O O O O Hf O O O O Hf O O Hf Hf Hf O O Hf O Hf Hf O O O O O Hf O Y O Y O O Mg O Mg Y Y O O O O Mg O Mg O", "tags": "100001000111110101000100000111101001000111011101100111001001000100101010111212121111222121222211111122111121212122212122121122121111222222221122111111111111111111", "positions_angstrom": [[5.267, 4.044, 10.298], [2.27, 1.735, 8.513], [4.449, 5.534, 6.316], [8.019, 7.15, 5.323], [8.524, 3.012, 6.548], [1.169, 7.186, 10.873], [5.318, 6.712, 5.575], [0.569, 9.319, 8.763], [6.514, 10.289, 7.813], [2.859, 0.774, 9.659], [6.758, 8.581, 11.562], [6.09, 8.603, 10.032], [9.876, 2.968, 16.229], [2.044, 0.497, 12.492], [6.81, 8.898, 8.631], [4.304, 3.844, 15.016], [5.598, 1.404, 5.95], [8.348, 9.059, 9.208], [6.651, 0.181, 6.215], [6.735, 7.722, 7.521], [9.37, 0.597, 7.967], [3.662, 0.302, 12.563], [8.494, 4.187, 7.66], [1.124, 5.967, 8.439], [9.398, 8.479, 7.014], [2.342, 7.92, 7.292], [1.857, 1.486, 6.925], [9.614, 4.188, 10.226], [4.196, 1.496, 10.162], [1.997, 4.69, 13.993], [7.82, 1.389, 14.967], [7.057, 4.287, 8.36], [3.456, 3.258, 12.072], [2.818, 5.676, 6.222], [5.484, 4.293, 8.705], [7.187, 2.854, 19.564], [4.62, 2.615, 6.448], [8.17, 0.663, 5.778], [8.886, 5.684, 7.244], [5.804, 6.591, 13.674], [8.329, 8.56, 11.791], [6.663, 5.198, 13.814], [1.88, 10.378, 6.694], [6.136, 9.928, 12.244], [0.774, 4.396, 10.661], [0.65, 6.007, 9.985], [4.791, 5.529, 7.911], [3.442, 5.156, 14.581], [6.082, 7.283, 12.246], [1.972, 9.331, 7.927], [1.638, 6.504, 6.972], [8.721, 3.532, 11.321], [10.383, 2.922, 19.841], [4.582, 2.771, 11.089], [9.27, 1.555, 6.644], [6.573, 7.714, 5.901], [0.387, 7.318, 16.468], [0.367, 1.914, 6.366], [4.869, 4.063, 5.716], [7.708, -0.169, 14.762], [4.868, 2.918, 8.05], [9.285, 6.987, 6.362], [3.149, 9.836, 8.919], [5.744, 2.073, 12.041], [9.59, 3.572, 8.688], [6.321, 9.27, 5.428], [5.27, 0.626, 12.781], [9.541, 9.507, 8.27], [1.769, 0.651, 10.888], [3.066, 2.214, 6.128], [9.444, 1.675, 15.271], [0.346, 6.641, 5.97], [3.405, 1.015, 17.797], [8.725, 4.092, 19.513], [10.627, 0.146, 20.049], [3.477, 0.33, 22.1], [6.906, 0.164, 20.005], [8.726, 9.422, 21.621], [5.319, 9.307, 19.275], [6.975, 7.017, 23.634], [10.634, 1.461, 18.536], [5.06, 2.021, 18.294], [4.969, 7.447, 18.425], [7.1, 1.363, 18.272], [10.476, 5.578, 22.111], [3.472, 4.203, 23.585], [8.73, 2.913, 23.208], [5.618, 5.119, 17.509], [5.228, 8.164, 23.205], [10.367, 8.22, 19.574], [1.728, 6.694, 21.819], [5.225, 1.448, 21.814], [5.227, 6.696, 21.816], [3.474, 9.454, 23.568], [8.664, 5.414, 17.99], [8.544, 9.253, 19.399], [4.293, 9.795, 17.438], [5.242, 0.883, 14.358], [9.853, 4.384, 15.511], [2.272, 7.553, 18.706], [10.475, 7.016, 23.634], [3.477, 5.577, 22.111], [3.462, -0.18, 19.824], [1.618, 4.079, 19.536], [1.172, 9.841, 13.231], [10.465, 5.435, 19.98], [6.976, 5.58, 22.108], [0.698, 5.867, 15.22], [10.48, 1.763, 23.628], [0.792, 2.326, 16.647], [8.727, 8.167, 23.206], [2.958, 1.111, 15.837], [8.732, 4.172, 21.628], [1.731, 1.447, 21.809], [1.722, 9.419, 21.621], [2.168, 2.283, 18.898], [6.979, 9.459, 23.577], [6.916, 8.077, 19.864], [5.232, 9.42, 21.622], [10.481, 4.206, 23.586], [1.641, 9.263, 19.501], [3.476, 1.76, 23.634], [6.994, 5.36, 19.987], [9.041, 2.865, 17.636], [5.222, 4.17, 21.629], [5.226, 2.913, 23.21], [8.52, 7.83, 17.937], [6.977, 4.206, 23.579], [3.46, 6.17, 17.926], [6.915, 6.598, 18.445], [10.314, 6.714, 18.249], [3.532, 4.966, 19.61], [8.725, 6.696, 21.817], [10.478, 0.328, 22.101], [6.976, 1.766, 23.63], [1.727, 8.163, 23.206], [6.976, 0.331, 22.103], [3.479, 7.014, 23.637], [10.476, 9.457, 23.576], [8.728, 1.447, 21.815], [4.236, 6.099, 13.561], [10.498, 6.741, 13.705], [1.729, 2.912, 23.207], [1.727, 4.168, 21.626], [6.367, 4.008, 15.7], [7.459, 2.667, 14.075], [10.36, 8.212, 12.258], [1.439, 5.15, 17.849], [6.947, 1.867, 16.302], [5.407, 3.847, 19.541], [2.958, 6.039, 15.877], [1.631, 3.65, 12.371], [5.882, 9.574, 15.737], [1.021, 0.441, 15.414], [5.957, 7.561, 14.951], [1.672, 1.812, 13.403], [8.95, 0.374, 18.169], [1.409, -0.091, 17.757], [3.589, 2.142, 14.334], [6.687, 9.816, 17.789], [7.274, 3.711, 12.533], [9.502, 5.834, 10.029]]}, "run_times": ["melt and quench of 2 cells with the learned potential PET-MAD, 64 runs (162 atoms): 3,751 to 5,517 s each on 4 vCPUs (AMD EPYC).", "r²SCAN relaxation, 128 runs (162 atoms): 134 to 1,151 s each on 16 vCPUs (AMD EPYC, Intel Xeon).", "HSE06 single point, 4 runs (162 atoms): 426 to 586 s each on 16 vCPUs (AMD EPYC)."]}